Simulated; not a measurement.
{"formula": "FrLiMgSe2", "space_group": "I-4m2", "property": "electric field gradients and quadrupole couplings", "method": {"name": "r²SCAN+rVV10", "program": "dft", "known_error": "In our tests on 74 crystals, 83 quadrupole couplings of various elements lay typically 10% from the measured ones, and within 25% four times in five, though small ones can be far off."}, "notes": ["The gradients are for atoms at rest. Vzz is the tensor's principal value of largest size. A coupling is the size of eQVzz/h, for the isotope's tabulated quadrupole moment Q (Stone, IAEA, INDC(NDS)-0833, 2021).", "We haven't compared a gradient at Fr with measurement, so the known error doesn't cover it.", "The values leave out spin–orbit coupling.", "The remaining notes are on the crystal's structure and ground state.", "Nearly all the compounds of Fr from which the hull is built are copies of like elements' compounds, so a missing competing phase is likelier than usual.", "The gap in r²SCAN+rVV10 is typically 20 to 30% too narrow, by our tests.", "With spin–orbit coupling a gap in r²SCAN+rVV10 is usually too narrow, so it needn't be nearer the real one than the gap without."], "values": {"sites": {"Fr": {"Vzz_1e21_V_per_m2": -5.54, "asymmetry": 0.0}, "Li": {"Vzz_1e21_V_per_m2": 0.0}, "Mg": {"Vzz_1e21_V_per_m2": 0.77, "asymmetry": 0.0, "Vzz_axis": "along c", "isotope": "25Mg", "quadrupole_coupling_size_MHz": 3.69, "highest_NQR_line_MHz": 1.11}, "Se": {"Vzz_1e21_V_per_m2": 5.98, "asymmetry": 0.74}}}, "structure": {"cell": {"a": 4.352, "c": 14.761}, "sites": [["Fr", "2a", 0, 0, 0], ["Li", "2c", 0, 0.5, 0.25], ["Mg", "2d", 0, 0.5, 0.75], ["Se", "4e", 0, 0, 0.3447]], "relaxed_in": "r²SCAN+rVV10", "starting_structure": "a guess, made by putting other elements into another crystal's structure, with its cell estimated from like compounds, by learned potentials and a fit to DFT's volumes"}, "ground_state": {"method": "r²SCAN+rVV10", "program": "dft", "energy_above_hull_meV_per_atom": 0, "magnetic_order": "none"}, "notes_on_the_results": {"notes": ["At Li, Vzz is under 0.005 in size, and is counted as zero."]}, "run_times": {"this_property": ["r²SCAN+rVV10 single point with electric field gradients (5 atoms, 288 k-points): 22 s on 4 vCPUs (Intel Xeon)."]}}